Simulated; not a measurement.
{"property": "adsorption energy", "adsorbate": "Si5H12", "adsorbate_name": "neopentasilane", "adsorbate_formula": "H12Si5", "surface": "bare Cu(111)", "series": ["Adsorption of the silanes on bare Cu(111), changing the number of Si", "Adsorption of Si5H12 on the metals, nitrides and oxides that meet in selective deposition, changing the surface"], "definition": "The energy of the slab with one adsorbate, less those of the relaxed clean slab and the free adsorbate, so that a negative one means binding. It has no zero-point, thermal or spin–orbit term.", "method": "Plane-wave PAW DFT, with a dipole correction and Gaussian smearing of 0.2 eV, extrapolated to none. r²SCAN+rVV10 relaxed the slabs at a cutoff of 570 eV with a shifted 2×2 mesh, and their energies are single points with a shifted 4×4 mesh. rev-vdW-DF2 and vdW-DF2 each relaxed the lowest structure and its references again, with no search of its own (so a looser form may be lower in it) and with the slab scaled to its own lattice, at 510 eV (570 for vdW-DF2). The free adsorbate is in a box, at Γ with 0.01 eV of smearing, relaxed from a conformer that the learned potential OrbMol chose. The DFT code's cutoffs are the middle of a smooth edge, and its single points have its search for lower electronic states. The slab's runs have no spin.", "slab": "The slab was cut from the bulk crystal, with 4 atomic layers. The lowest 2 are held at the bulk's places. Its cell has 64 Cu, and one adsorbate on one side, which is 1.14 per nm².", "search": "The learned potential PET-MAD with D3 and another learned potential proposed poses from 240 starts and 48 further moves. DFT took a few steps in 13 trials, and went on to relax 3. The search was for the whole molecule, and didn't look for its reactions, whose products may lie much lower. Starts were put in contact, so a barrier may lie between the gas and a structure here.", "known_errors": "Against 16 measured energies of NH₃ and small organic molecules on Cu, Ag, Au and Pt, r²SCAN+rVV10 failed our check. It missed them by 0.22 eV on average (31% of their mean), always binding too strongly, and changes between like cases by 0.22 eV (42%). The other methods' errors in the energies were 11% in rev-vdW-DF2, 34% in vdW-DF2 and 55% in RPBE (4 cases). None of those adsorbates had Si. Against the RPA on its own structures, on Cu, Ru, Mo and TiN, r²SCAN+rVV10 bound molecules more strongly by 0.42 eV on average (44%, in 38 cases), and atoms and radicals by 0.45 eV (12%, in 17). rev-vdW-DF2 did so by 21% and 13%. In 70 random cases, two searches that were at least as thorough as this one differed by over 0.05 eV in five (by up to 1.2 eV, or about 50%), and in a sixth only one of them found a minimum with the molecule whole. So a lower structure is missed in a few per cent or more. In 25 cases, 1.3 to 2 times the area moved the energy by 0.02 eV on average (1%), and 0.19 at most. On ten metallic faces two more held layers moved CO's and O's energies by 0.06 eV on average (2%), and by 0.13 at most.", "doubts": ["Some of these results are doubtful; see the notes after them."], "adsorption_energy_eV": {"r²SCAN+rVV10": -2.85, "rev-vdW-DF2": -1.97, "vdW-DF2": null}, "why_null": {"vdW-DF2": "It didn't keep this form in that functional. It is split into H9Si4 (bonded to the surface's Cu) and SiH3 (bonded to the surface's Cu). Within the adsorbate 1 Si–Si bond opened."}, "agreement": "The 2 functionals agree on the sign. They span 0.88 eV, or 31% of r²SCAN+rVV10's value.", "lower_product_from_another_start": {"about": "So in r²SCAN+rVV10 the whole adsorbate is at best metastable. The barrier to this wasn't calculated and may be high, and other products may lie lower.", "binding": "It is split into H11Si5 (bonded to the surface's Cu) and H (bonded to the surface's Cu). Within the adsorbate 1 Si–H bond opened.", "energy_from_the_same_zero_eV": {"r²SCAN+rVV10": -3.15, "rev-vdW-DF2": -2.22, "vdW-DF2": null}, "why_null": {"vdW-DF2": "It didn't keep this form in that functional. It is split into H8Si4 (bonded to the surface's Cu), SiH3 (bonded to the surface's Cu) and H (bonded to the surface's Cu). Within the adsorbate 1 Si–Si and 1 Si–H bonds opened."}}, "in_r²SCAN+rVV10": {"geometry": {"about": "A bond here is a distance within 0.4 Å of the sum of two covalent radii, or 0.3 Å with H.", "binding": "1 of its Si is bonded to 3 Cu of the surface; 3 of its Si are each bonded to 2 Cu of the surface; 3 of its H are each bonded to 1 Cu of the surface.", "bonds_to_the_surface": {"adsorbate Si (which had bonds to 4 Si) to surface Cu": {"ang": [2.3, 2.31, 2.31], "bond_index_ICOBI": [0.23, 0.23, 0.23]}, "adsorbate Si (which had bonds to 3 H and 1 Si) to surface Cu": {"ang": [2.35, 2.35, 2.35, 2.35, 2.37, 2.37], "bond_index_ICOBI": [0.26, 0.21, 0.26, 0.26, 0.21, 0.21]}, "adsorbate H (which had bonds to 1 Si) to surface Cu": {"ang": [1.64, 1.64, 1.65], "bond_index_ICOBI": [0.11, 0.11, 0.11]}}, "height_of_its_lowest_Si_over_the_outermost_Cu_ang": 1.85, "its_most_changed_bonds_free_and_adsorbed_ang": {"Si–Si": [[2.335, 2.761], [2.335, 2.709], [2.335, 2.703], [2.336, 2.356]], "Si–H": [[1.485, 1.657], [1.485, 1.654], [1.485, 1.651], [1.485, 1.494]]}, "largest_move_in_the_slab_but_for_H_ang": {"Cu": 0.14}, "shortest_distance_to_its_periodic_images_ang": 3.07}, "parts_of_the_energy_eV": {"straining_the_slab": 0.18, "straining_the_adsorbate": 4.69, "between_its_periodic_images_without_the_slab": -0.05, "joining_the_two_in_those_shapes": -7.67}, "rVV10's_term_within_the_whole_eV": -0.94, "bader_charges_e": {"warning": "Some basins in these runs were ill defined or lay off the nuclei, so these charges are less sure than usual.", "net_on_the_adsorbate's_atoms": 0.1, "at_its_closest_bonds_before_and_after": {"adsorbate Si (which had bonds to 4 Si)": [-0.03, -0.05], "adsorbate Si (which had bonds to 3 H and 1 Si)": [2.05, 1.87], "adsorbate H (which had bonds to 1 Si)": [-0.68, -0.55], "surface Cu": [-0.03, -0.15]}}, "dipole_of_the_free_adsorbate_debye": 0.0, "work_function_clean_and_covered_eV": [4.93, 4.43], "d_band_centre_of_the_clean_site_from_the_fermi_level_eV": {"Cu": -2.61}, "structure": {"about": "In Å, from the slab's nearest atom, with z along the outward normal.", "cell_ang": [[10.07, 0.0, 0.0], [-5.035, 8.721, 0.0], [0.0, 0.0, 27.0]], "adsorbate": ["Si -3.82 0.75 1.80", "Si -3.82 0.73 4.15", "H -3.16 1.97 4.65", "H -5.22 0.69 4.64", "H -3.09 -0.45 4.65", "Si -5.81 -1.16 2.01", "H -6.82 -0.47 2.84", "H -6.70 -2.49 1.60", "H -4.88 -1.86 2.95", "Si -1.25 -0.06 2.01", "H 0.35 -0.17 1.59", "H -1.05 1.08 2.96", "H -1.33 -1.30 2.84", "Si -4.42 3.38 2.01", "H -5.49 2.95 2.96", "H -5.16 4.80 1.60", "H -3.31 3.95 2.83"], "nearest_atoms_of_the_slab": ["Cu 0.00 0.00 0.00", "Cu -5.13 4.42 0.01", "Cu -6.39 -2.24 0.00", "Cu -3.87 2.23 0.04", "Cu -2.52 0.01 0.04", "Cu -5.12 -0.05 0.05", "Cu -7.60 -4.38 -0.09", "Cu 2.46 0.03 -0.09", "Cu -6.38 6.54 -0.10", "Cu 1.20 -2.18 -0.12", "Cu -5.08 -4.38 -0.09", "Cu 1.20 2.21 -0.08", "Cu -7.64 4.36 -0.08", "Cu -3.84 -2.21 -0.09", "Cu -1.30 2.21 -0.08", "Cu -6.39 2.20 -0.08", "Cu -3.83 0.72 -2.02", "Cu -6.35 -3.63 -2.10", "Cu 1.21 0.72 -2.10", "Cu -6.33 5.08 -2.10"]}}, "as_the_other_functionals_relaxed_it": {"rev-vdW-DF2": {"lattice_longer_by_percent": 1.3, "bond_from_its_Si_to_Cu_ang": 2.32}}, "orbital_levels_from_the_vacuum_eV": {"about": "An empty level within 1.2 eV of the vacuum is left out.", "r²SCAN+rVV10": {"free_adsorbate": {"highest_filled": -7.19}}}, "notes_on_the_results": {"doubts": ["It counts as whole, but has 1 Si–Si bond stretched by over 18%, and so has gone part of the way to a reaction."]}, "runs_below": "They are those on the slab with its adsorbate, and any that ran out of memory. The references' had like inputs, and are left out with their warnings. The first steps were stopped after six on purpose, which the DFT code can call a failure.", "run_times": ["relaxations with a learned potential, and not DFT (81 atoms): 42 s on one shared H100.", "search for poses with the learned potential PET-MAD-S 1.6.0 and D3 (81 atoms): 1,415 s on 16 vCPUs (AMD EPYC).", "r²SCAN+rVV10 first steps from several poses in the DFT code, 4 runs (81 atoms): 293 to 966 s each on 8 vCPUs (AMD EPYC, Intel Xeon).", "r²SCAN+rVV10 relaxation, 2 runs (81 atoms): 160 to 208 s each on 8 vCPUs (AMD EPYC).", "r²SCAN+rVV10 single point, 2 runs (81 atoms): 304 to 727 s each on 16 vCPUs (AMD EPYC).", "rev-vdW-DF2 relaxation, 2 runs (81 atoms): 141 to 210 s each on 8 vCPUs (AMD EPYC).", "rev-vdW-DF2 single point, 2 runs (81 atoms): 79 to 83 s each on 16 vCPUs (AMD EPYC).", "vdW-DF2 relaxation, 2 runs (81 atoms): 1,067 to 1,189 s each on 8 vCPUs (AMD EPYC).", "vdW-DF2 single point, 2 runs (81 atoms): 114 to 115 s each on 16 vCPUs (AMD EPYC)."]}